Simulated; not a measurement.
{"formula": "Li5Au5Ge2", "space_group": "R-3m", "property": "Mössbauer parameters", "of": {"nucleus": "197Au"}, "method": {"name": "r²SCAN", "program": "dft", "known_error": "Those of linear gold(I) were 11 to 38% too small, and those of square-planar gold(III) up to 1.9 mm/s off, most of all where the measured one is near zero."}, "notes": ["Spin–orbit coupling is left out, which can move the gradients at and beside Au. In our tests it moved some heavy elements' by next to nothing, and Bi's in Bi₂Se₃ by over half.", "The line was fitted to shifts from −1.47 to +2.45 mm/s, so one outside that range may be further off."], "values": {"sites": {"Au1": {"isomer_shift_mm_per_s": null, "quadrupole_splitting_mm_per_s": -3.9, "Vzz_1e21_V_per_m2": -36.8, "asymmetry": 0, "Vzz_axis": "along c (towards a neighbouring Ge)"}, "Au2": {"isomer_shift_mm_per_s": null, "quadrupole_splitting_mm_per_s": 3.11, "Vzz_1e21_V_per_m2": 29.4, "asymmetry": 0, "Vzz_axis": "along c"}, "Au3": {"isomer_shift_mm_per_s": null, "quadrupole_splitting_mm_per_s": -1.17, "Vzz_1e21_V_per_m2": -11.1, "asymmetry": 0, "Vzz_axis": "along c (along its bonds to Ge and Li)"}}}, "structure": {"cell": {"a": 4.425, "c": 35.105}, "sites": [["Li", "3a", 0, 0, 0], ["Li", "6c", 0, 0, 0.1965], ["Li", "6c", 0, 0, 0.2767], ["Au", "3b", 0, 0, 0.5], ["Au", "6c", 0, 0, 0.0975], ["Au", "6c", 0, 0, 0.353], ["Ge", "6c", 0, 0, 0.4279]], "relaxed_in": "r²SCAN", "starting_structure": "a calculated one from the Alexandria database"}, "ground_state": {"method": "r²SCAN", "program": "dft", "energy_above_hull_meV_per_atom": 4, "magnetic_order": "none"}, "notes_on_the_results": {"notes": ["The parameters are for atoms at rest. Velocities are for the γ ray of 77.3 keV. The splitting has the sign of eQVzz, for the ground level's tabulated quadrupole moment Q of +547 mb (Stone, IAEA, INDC(NDS)-0833, 2021). A site's number counts its element's sites in the structure's order.", "At Au1 the isomer shift comes out as +5.30 mm/s.", "At Au2 the isomer shift comes out as +3.78 mm/s.", "At Au3 the isomer shift comes out as +3.68 mm/s.", "By Löwdin's projections in the DFT code, Au1's d orbitals hold 9.76 electrons, and dxy + dx²−y² − (dxz + dyz)/2 − dz² is +0.15, with z along the axis of Vzz; Au2's d orbitals hold 9.69 electrons, and dxy + dx²−y² − (dxz + dyz)/2 − dz² is −0.10, with z along the axis of Vzz; Au3's d orbitals hold 9.81 electrons, and dxy + dx²−y² − (dxz + dyz)/2 − dz² is +0.05, with z along the axis of Vzz. These counts move charge from anions to cations, so they compare only between sites with like neighbours, and to about 0.03 electron. A positive imbalance makes Vzz more positive, but uneven p orbitals, which aren't counted, often outweigh it.", "The isomer shift is against a source in Pt, from the density at the nucleus by a straight line that is fitted to the measured shifts of 12 sites. It misses those by nearly a fifth of their range, so the shift isn't given as a value."]}, "run_times": {"this_property": ["r²SCAN single point with electric field gradients (12 atoms, 1,024 k-points): 91 s on 4 vCPUs (Intel Xeon).", "r²SCAN single point with electric field gradients on a coarser k-mesh as a check (12 atoms, 578 k-points): 44 s on 4 vCPUs (Intel Xeon).", "r²SCAN single point (12 atoms, 578 k-points): 49 s on 4 vCPUs (Intel Xeon).", "Together these used 12 vCPU-minutes."]}}